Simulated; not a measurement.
{"formula": "Au8In2Ge", "space_group": "Immm", "property": "orbital make-up of the electronic states", "method": {"name": "r²SCAN, with Löwdin's projections of the states", "program": "our DFT code", "known_error": "In our tests on 61 crystals, our DFT code and VASP agreed within 0.05 eV on a centre and 1 point on a share nine times in ten, but another choice of orbitals often changes a share by 10 to 60% of itself, and typically moves a centre by 0.1 eV, or by 0.3 for an early metal's d and 0.7 for a metal's p."}, "notes": ["Our DFT code projects the states on free atoms' orbitals, made orthogonal by Löwdin's method, and our own script averages over energy, so counts and shares are approximate.", "A shell's centre is the mean energy of the middle 80% of its filled states, over all its element's atoms, and its marks are the means around their 10% and 90% points. Its count includes its share of the bonds, so a formally empty shell has one too.", "Energies are from the Fermi level, and states are counted down to −12 eV, or −17 for In 5s, In 5p, Ge 4s and Ge 4p. A shell may have gaps between its marks, so its centre is a mean and needn't be a level. Weight in a distant band can pull a mark far out, and the centre too.", "Densities of states are of both spins, and are converged to about 5%, except beside narrow peaks and in dips. Those at the Fermi level are averaged over about 0.1 eV, so beside a steep edge they take in its tail.", "The rest of the states lies in shells that aren't named, such as most elements' outer s, or in no orbital, as between the atoms. Most metals' empty p shells aren't projected on, so their neighbours' counts and shares take in part of that weight.", "These states are calculated without spin–orbit coupling, which would split Au 5d and In 5p."], "structure": {"cell": {"a": 4.034, "b": 8.769, "c": 11.864}, "sites": [["Au", "4g", 0, 0.2471, 0], ["Au", "4i", 0, 0, 0.1674], ["Au", "8l", 0, 0.2363, 0.3348], ["In", "4j", 0.5, 0, 0.3534], ["Ge", "2b", 0, 0.5, 0.5]], "relaxed_in": "r²SCAN", "starting_structure": "a calculated one from the Alexandria database"}, "values": {"filled_shells": {"Au 5d": {"electrons_per_atom": 9.7, "centre_eV": -4.66, "lower_mark_eV": -6.4, "upper_mark_eV": -2.9}, "In 5s": {"electrons_per_atom": 1.4, "centre_eV": -5.94, "lower_mark_eV": -8.7, "upper_mark_eV": -1.0}, "In 5p": {"electrons_per_atom": 2.2, "centre_eV": -4.11, "lower_mark_eV": -7.5, "upper_mark_eV": -0.7}, "Ge 4s": {"electrons_per_atom": 1.8, "centre_eV": -8.07, "lower_mark_eV": -10.7, "upper_mark_eV": -1.8}, "Ge 4p": {"electrons_per_atom": 2.9, "centre_eV": -3.93, "lower_mark_eV": -7.2, "upper_mark_eV": -0.5}}, "states_at_the_fermi_level_per_eV_per_atom": 0.33, "mean_states_per_eV_per_atom_in_ranges_from_the_fermi_level": {"−1.5 to 0 eV": 0.31, "−0.3 to 0 eV": 0.33, "0 to 0.3 eV": 0.3, "0 to 1.5 eV": 0.31}, "shares_at_the_fermi_level_percent": {"Au 5d": 23, "In 5p": 20, "Ge 4p": 17, "In 5s": 7, "Ge 4s": 3, "the rest": 31}, "states_at_the_fermi_level_per_eV_per_atom_of_its_element": {"Au 5d": 0.1, "In 5s": 0.13, "In 5p": 0.36, "Ge 4s": 0.095, "Ge 4p": 0.59}}, "ground_state": {"method": "r²SCAN", "program": "our DFT code", "energy_above_hull_meV_per_atom": 59, "magnetic_order": "none"}, "notes_on_the_results": {"notes": ["Within 1.5 eV of the Fermi level the density of states, per eV and atom and averaged over about 0.1 eV, is highest (0.36) at −0.50 eV. Within 1.5 eV of the Fermi level it is lowest (0.27) at −1.45 eV."]}, "run_times": {"this_property": ["Our DFT code, r²SCAN single point with density of states (11 atoms, 10×10×10 k-mesh, 18×18×18 k-mesh for the density of states): 2.0 min on 16 vCPUs (Intel Xeon)."]}}